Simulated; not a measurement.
{"material": "amorphous SiO₂/largely crystalline HfO₂ with an oxide layer of 50% Hg and 50% Zr", "family": "dipole layers between amorphous silica and largely crystalline hafnia", "design": {"dopant": "Zr", "codopant": "Hg", "share": 50}, "added_cations_1e14_per_cm2": {"Hg": 3.63, "Zr": 3.63}, "method": "Learned potentials made this structure. NEP89 quenched the two films, and PET-MAD relaxed them, and then, with every mass set to 25 u, melted the middle of the stack at 5000 K, held it at 3200 K for 4.5 ps, cooled it to 1400 K in 9 ps and then to 100 K, and relaxed it. r²SCAN at 500 eV (PAW, Γ point, dipole correction) then relaxed it for up to 12 steps, towards 0.12 eV/Å. Atoms tagged 0 stayed where the potentials put them, and those tagged 2 moved as one body. The undoped stacks' and crystalline oxides' values were calculated beforehand in the DFT code, with the same PAW files. A threshold shift is the vacuum step of a blank, which is the same stack with a layer of HfO₂, less this stack's.", "check_against_measurements": "This method missed its check: for six elements, differences between mean shifts were 0.32 V off, where 0.25 was allowed and predicting no change gives 0.44. That supports a large change's direction, and not its size. The other quantities are unchecked. No measured shift was compared for Hg. No measured shift was compared for Zr.", "limits": "There is no silicon channel, gate metal or fixed charge, and the layer was put at the interface by hand. The potentials have no explicit long-range electrostatics. PET-MAD's energies favour large dipoles more than r²SCAN's do, so it probably exaggerates differences between layers. The slab's free faces can set its gap. The melt's height is fixed by an assumed volume for each oxide, which the added thickness mostly repeats.", "note": "This is one small glass. Its step scatters from glass to glass by 0.6 to 1.2 V, depending on the layer, so only the mean of many is a prediction. A state's shares are as the DFT code divides it among the atoms, and another division would give other shares.", "zero_of_the_shifts": "The blank only adds HfO₂ to HfO₂, which should shift nothing, yet its vacuum step lies 0.26 ± 0.05 V from that of the stack with no layer, for an unknown cause. So the zero of these shifts is unsure by about that much, and those from the blank were mostly more negative than the measured ones.", "left_out_of_the_mean_because": "the gap was under 0.2 eV", "r2SCAN": {"vacuum_step_hafnia_less_silica_eV": 0.121, "slab_gap_eV": 0.024, "highest_filled_state_shares": {"Si": 0.0, "O": 0.92, "Hf": 0.02, "Hg": 0.03, "Zr": 0.03}, "lowest_empty_state_shares": {"Si": 0.03, "O": 0.42, "Hf": 0.0, "Hg": 0.55, "Zr": 0.0}, "threshold_shift_V": -1.387, "largest_force_left_eV_per_angstrom": 1.549, "dopants": {"Hg": {"effective_coordination_number": 2.49, "oxygen_bond_angstrom": 2.169, "share_of_its_oxygens_on_Si": 0.56, "share_of_its_oxygens_on_Hf": 0.22}, "Zr": {"effective_coordination_number": 5.08, "oxygen_bond_angstrom": 2.059, "share_of_its_oxygens_on_Si": 0.23, "share_of_its_oxygens_on_Hf": 0.77}}, "Si_O_Si_bridges": 43, "oxygens_on_one_Si": 11, "O_O_bonds": 0}, "structure_from_the_learned_potentials": {"cell_angstrom": [10.5, 10.5, 29.0], "elements": "Si O Si O O O O O O Si O O Si O O O Si O O O Si O O O Si O O O O O Si O Si Si Si Si Si Si O O O O O Si Si O O O Si O O Si O Si Si O O Si O Si O O O O Si O O O O O Si O O O O Hf O O O O Hf O O Hf O Hf Hf O O O O O Hf O Hf O Hf O Hf Hf Hf O Hf O Hf O Hf O Hf O O Hf O O Hf O Hf O O O O O O Hf Hf Hf Hf O O O O Hf O O O O O O O O O Hf O O O O Hg Hg O O O Zr O O Zr O O Hg O Hg Zr O Zr O", "tags": "11010110011110111000000011111010111100011100100100101001100110111001000112222112122212121111211211121212221122211211221112111221122222221111221211111111111111111111", "positions_angstrom": [[8.702, 5.787, 12.585], [10.301, 6.049, 12.328], [9.562, 9.841, 6.42], [4.171, 6.476, 12.133], [8.583, 8.67, 5.812], [9.444, 1.992, 12.407], [3.212, 9.779, 12.68], [3.155, 3.699, 7.975], [9.185, 4.072, 5.715], [4.255, 6.619, 10.56], [0.7, 0.131, 12.127], [1.776, 6.566, 14.006], [6.415, 8.316, 9.45], [2.905, 9.26, 7.707], [5.109, 9.304, 9.128], [5.723, 3.012, 10.079], [3.476, 9.152, 9.213], [1.441, 1.63, 7.41], [7.373, 2.01, 5.894], [2.531, 6.176, 7.425], [7.741, 3.559, 6.346], [5.068, 5.57, 7.704], [2.299, 7.861, 5.484], [6.284, 1.317, 8.166], [1.938, 9.663, 11.693], [1.183, 2.914, 9.65], [7.836, 7.104, 12.227], [5.812, 9.179, 12.53], [6.86, 2.533, 12.425], [8.574, 0.166, 7.436], [7.404, 5.355, 15.385], [7.752, 3.458, 8.001], [4.734, 10.349, 12.787], [6.946, 2.518, 9.096], [5.439, 2.491, 11.627], [8.265, 2.821, 11.676], [7.122, 0.737, 6.909], [2.515, 6.272, 5.807], [0.587, 4.054, 7.43], [1.385, 8.137, 11.853], [4.392, 3.323, 12.518], [3.638, 5.286, 9.862], [2.121, 0.061, 5.506], [1.067, 1.28, 5.841], [7.414, 8.736, 12.3], [4.037, 5.784, 5.33], [10.129, 0.573, 5.507], [3.26, 7.704, 9.881], [3.575, 5.255, 8.259], [0.416, 9.106, 6.931], [4.925, 0.952, 11.591], [7.108, 8.424, 6.51], [8.566, 9.935, 12.422], [5.492, 5.781, 6.144], [1.964, 9.177, 6.381], [7.361, 8.9, 10.585], [2.516, 10.057, 10.2], [1.657, 3.068, 8.147], [7.347, 8.009, 8.07], [9.757, 0.443, 12.858], [5.75, 6.932, 10.014], [6.373, 9.893, 6.351], [4.77, 0.619, 14.232], [7.46, 3.893, 16.044], [0.666, 7.256, 13.004], [0.985, 2.749, 5.132], [1.237, 5.369, 5.259], [8.142, 2.226, 10.16], [6.233, 7.219, 5.878], [6.572, 4.59, 5.818], [0.334, 4.105, 5.829], [7.68, 6.603, 16.411], [7.334, 9.633, 19.474], [2.376, 8.209, 22.047], [0.613, 3.276, 23.862], [4.125, 7.095, 22.334], [5.871, 5.689, 21.848], [3.041, 1.19, 17.931], [9.519, 6.597, 18.268], [7.629, 0.469, 23.799], [5.901, 0.45, 19.744], [4.121, 3.28, 23.861], [0.62, 0.467, 23.805], [4.119, 1.844, 22.336], [5.719, 4.33, 18.039], [0.625, 7.092, 22.341], [9.207, 0.517, 19.58], [7.617, 3.278, 23.858], [4.176, 4.411, 20.003], [5.961, 1.639, 18.124], [0.719, 6.869, 20.21], [1.648, 3.157, 13.531], [9.367, 4.428, 23.435], [10.129, 8.101, 13.853], [5.861, 5.593, 19.614], [2.363, 0.432, 21.85], [0.664, 7.893, 18.283], [3.432, 4.664, 15.01], [3.992, 0.563, 16.196], [2.367, 4.427, 23.436], [2.492, 0.442, 19.699], [5.869, 2.96, 22.04], [3.978, 8.186, 18.553], [4.118, 5.719, 23.802], [0.615, 1.842, 22.333], [4.131, 8.528, 23.862], [7.954, 7.969, 18.427], [10.322, 3.984, 16.58], [5.87, 4.429, 23.43], [7.625, 8.528, 23.86], [5.876, 8.212, 22.039], [7.448, 3.018, 17.82], [0.084, 8.427, 16.489], [9.368, 5.688, 21.855], [2.362, 5.338, 19.648], [5.862, 7.235, 18.202], [9.378, 9.68, 23.431], [9.378, 8.21, 22.047], [2.505, 4.07, 18.075], [9.818, 0.369, 14.487], [9.703, 9.145, 19.005], [0.63, 8.525, 23.868], [4.171, 6.902, 20.17], [9.214, 9.127, 15.255], [6.212, 7.989, 15.766], [7.62, 1.844, 22.329], [5.878, 9.677, 23.431], [2.46, 6.801, 18.116], [4.102, 1.736, 20.196], [5.872, 0.435, 21.848], [7.616, 5.721, 23.808], [7.625, 7.095, 22.335], [4.122, 0.469, 23.804], [2.366, 2.956, 22.05], [9.374, 0.435, 21.844], [2.361, 5.684, 21.852], [0.616, 1.174, 20.085], [5.971, 5.973, 14.809], [2.102, 9.278, 18.677], [4.286, 9.681, 19.863], [0.619, 5.717, 23.812], [2.376, 9.678, 23.436], [7.581, 1.611, 20.288], [9.367, 2.962, 22.042], [2.309, 1.087, 15.26], [8.469, 4.44, 11.673], [0.8, 5.284, 15.389], [1.47, 3.114, 11.572], [7.416, 8.589, 14.261], [8.933, 1.636, 17.982], [4.346, 7.975, 15.002], [3.474, 2.85, 14.278], [4.828, 9.381, 17.065], [4.451, 2.479, 16.153], [3.982, 6.309, 14.086], [7.716, 9.125, 16.754], [0.65, 4.272, 19.944], [10.017, 6.539, 9.052], [7.602, 6.808, 20.186], [0.813, 2.274, 16.092], [4.122, 3.064, 18.306], [8.468, 5.363, 14.14], [9.545, 5.312, 19.811], [7.838, 4.296, 19.345]]}, "structure_after_r2SCAN": {"cell_angstrom": [10.5, 10.5, 29.0], "elements": "Si O Si O O O O O O Si O O Si O O O Si O O O Si O O O Si O O O O O Si O Si Si Si Si Si Si O O O O O Si Si O O O Si O O Si O Si Si O O Si O Si O O O O Si O O O O O Si O O O O Hf O O O O Hf O O Hf O Hf Hf O O O O O Hf O Hf O Hf O Hf Hf Hf O Hf O Hf O Hf O Hf O O Hf O O Hf O Hf O O O O O O Hf Hf Hf Hf O O O O Hf O O O O O O O O O Hf O O O O Hg Hg O O O Zr O O Zr O O Hg O Hg Zr O Zr O", "tags": "11010110011110111000000011111010111100011100100100101001100110111001000112222112122212121111211211121212221122211211221112111221122222221111221211111111111111111111", "positions_angstrom": [[9.041, 5.913, 12.294], [10.672, 6.249, 11.973], [9.562, 9.841, 6.42], [4.328, 6.597, 12.11], [8.583, 8.67, 5.812], [9.634, 2.139, 12.275], [3.512, 10.003, 12.593], [3.155, 3.699, 7.975], [9.185, 4.072, 5.715], [4.34, 6.684, 10.544], [0.997, 0.373, 11.995], [2.139, 6.582, 13.841], [6.489, 8.345, 9.461], [2.905, 9.26, 7.707], [5.206, 9.327, 9.059], [5.799, 3.15, 10.009], [3.592, 9.205, 9.163], [1.441, 1.63, 7.41], [7.373, 2.01, 5.894], [2.531, 6.176, 7.425], [7.741, 3.559, 6.346], [5.068, 5.57, 7.704], [2.299, 7.861, 5.484], [6.284, 1.317, 8.166], [2.225, 9.869, 11.642], [1.242, 3.17, 9.707], [8.16, 7.21, 12.048], [6.084, 9.309, 12.589], [7.081, 2.976, 12.32], [8.574, 0.166, 7.436], [7.951, 5.433, 15.062], [7.752, 3.458, 8.001], [5.053, 10.528, 12.736], [6.97, 2.513, 9.08], [5.648, 2.674, 11.588], [8.482, 2.986, 11.524], [7.122, 0.737, 6.909], [2.515, 6.272, 5.807], [0.587, 4.054, 7.43], [1.686, 8.345, 11.792], [4.522, 3.415, 12.424], [3.595, 5.36, 9.864], [2.121, 0.061, 5.506], [1.067, 1.28, 5.841], [7.708, 8.875, 12.286], [4.037, 5.784, 5.33], [10.129, 0.573, 5.507], [3.343, 7.766, 9.842], [3.575, 5.255, 8.259], [0.416, 9.106, 6.931], [5.349, 1.087, 11.532], [7.108, 8.424, 6.51], [8.9, 10.05, 12.154], [5.492, 5.781, 6.144], [1.964, 9.177, 6.381], [7.432, 8.98, 10.559], [2.748, 10.214, 10.126], [1.657, 3.068, 8.147], [7.347, 8.009, 8.07], [10.007, 0.582, 12.694], [5.825, 6.938, 9.965], [6.373, 9.893, 6.351], [5.066, 0.868, 14.123], [8.11, 4.009, 15.777], [1.079, 7.335, 12.881], [0.985, 2.749, 5.132], [1.237, 5.369, 5.259], [8.206, 2.222, 10.103], [6.233, 7.219, 5.878], [6.572, 4.59, 5.818], [0.334, 4.105, 5.829], [8.411, 6.721, 15.941], [8.247, 10.093, 19.41], [3.264, 8.618, 21.884], [1.501, 3.685, 23.699], [5.013, 7.504, 22.171], [6.758, 6.098, 21.685], [3.85, 1.611, 17.871], [10.308, 7.052, 18.08], [8.517, 0.878, 23.636], [6.768, 0.909, 19.608], [5.009, 3.689, 23.697], [1.507, 0.876, 23.642], [5.006, 2.254, 22.172], [6.567, 4.716, 17.838], [1.513, 7.502, 22.177], [10.096, 0.914, 19.48], [8.504, 3.687, 23.695], [5.027, 4.776, 19.803], [6.828, 2.065, 17.959], [1.558, 7.271, 19.998], [1.89, 3.237, 13.629], [10.255, 4.837, 23.272], [10.407, 7.976, 13.699], [6.736, 5.957, 19.434], [3.251, 0.841, 21.687], [1.507, 8.286, 18.029], [3.793, 4.818, 14.986], [4.609, 0.837, 16.18], [3.255, 4.836, 23.272], [3.373, 0.757, 19.589], [6.756, 3.369, 21.877], [4.818, 8.528, 18.372], [5.005, 6.128, 23.638], [1.503, 2.251, 22.17], [5.019, 8.937, 23.699], [8.805, 8.443, 18.418], [10.79, 4.342, 16.812], [6.758, 4.838, 23.266], [8.512, 8.937, 23.697], [6.763, 8.621, 21.876], [8.329, 3.44, 17.612], [0.922, 8.713, 16.186], [10.256, 6.097, 21.692], [3.191, 5.752, 19.524], [6.728, 7.559, 17.985], [10.266, 10.09, 23.268], [10.266, 8.619, 21.884], [3.31, 4.431, 17.965], [10.146, 0.441, 14.293], [10.586, 9.578, 18.761], [1.517, 8.934, 23.704], [5.04, 7.282, 19.982], [9.82, 9.17, 15.133], [6.837, 8.076, 15.722], [8.508, 2.253, 22.166], [6.766, 10.086, 23.267], [3.279, 7.166, 17.973], [4.994, 2.114, 20.031], [6.76, 0.844, 21.685], [8.504, 6.13, 23.644], [8.512, 7.504, 22.172], [5.009, 0.878, 23.641], [3.254, 3.365, 21.887], [10.261, 0.844, 21.681], [3.249, 6.093, 21.689], [1.509, 1.538, 19.911], [6.466, 6.008, 14.587], [2.97, 9.662, 18.43], [5.193, 10.054, 19.618], [1.507, 6.126, 23.649], [3.264, 10.087, 23.273], [8.47, 2.054, 20.11], [10.255, 3.372, 21.879], [2.802, 1.409, 15.416], [8.912, 4.579, 11.272], [1.203, 5.525, 15.468], [1.652, 3.099, 11.701], [7.887, 8.768, 14.074], [9.811, 1.971, 17.816], [4.879, 7.94, 15.206], [3.801, 2.984, 14.295], [5.629, 9.692, 16.821], [5.09, 2.737, 15.987], [4.467, 6.417, 14.116], [8.428, 9.216, 16.594], [1.484, 4.677, 19.794], [11.068, 5.329, 9.672], [8.463, 7.206, 20.023], [1.319, 2.508, 16.384], [4.976, 3.439, 18.149], [8.949, 5.306, 13.761], [10.376, 5.742, 19.631], [8.666, 4.728, 19.167]]}, "run_times": ["melt and quench of 2 cells with the learned potential PET-MAD, 64 runs (164 atoms): 2,432 to 6,068 s each on 4 vCPUs (AMD EPYC, Intel Xeon).", "r²SCAN relaxation, 117 runs (164 atoms): 139 to 2,108 s each on 16 vCPUs (AMD EPYC, Intel Xeon).", "HSE06 single point, 2 runs (164 atoms): 415 to 482 s each on 16 vCPUs (AMD EPYC)."]}